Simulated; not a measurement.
{"formula": "C4H12N12Na2O6", "space_group": "C2/m", "property": "spin–orbit splittings at the band edges", "method": {"name": "r²SCAN with spin–orbit coupling", "program": "dft", "known_error": "In our tests on 11 semiconductors with no atom heavier than tellurium, r²SCAN's split-off energies were typically 5% under the measured ones (in Carrier and Wei, arXiv:cond-mat/0403409), while its gaps are usually too narrow, and its spin splittings have had only one test against measurement (Sakano et al., arXiv:1205.3005)."}, "notes": ["The bands, and so the gap, were made self-consistent with spin–orbit coupling, with no atom moved.", "The crystal has an inversion, which with time reversal keeps every level twofold, so no band's spins are split.", "Coordinates of k are in the reciprocal axes of the conventional cell.", "The remaining notes are on the crystal's structure and ground state.", "The gap in r²SCAN+rVV10 is typically 20 to 30% too narrow, by our tests."], "structure": {"cell": {"a": 6.698, "b": 14.141, "c": 7.087, "beta": 86.78}, "sites": [["Na", "4g", 0, 0.2484, 0], ["C", "4h", 0, 0.0907, 0.5], ["C", "4h", 0, 0.1929, 0.5], ["O", "4i", 0.3551, 0, 0.2473], ["O", "8j", 0.2537, 0.1326, 0.9742], ["N", "8j", 0.0239, 0.334, 0.589], ["N", "8j", 0.0412, 0.246, 0.6495], ["N", "8j", 0.0918, 0.046, 0.6383], ["H", "8j", 0.0843, 0.4436, 0.697], ["H", "8j", 0.2166, 0.1062, 0.8538], ["H", "8j", 0.2158, 0.4212, 0.9471]], "relaxed_in": "r²SCAN+rVV10", "starting_structure": "a calculated one from the Materials Cloud three-dimensional crystals database, as copied in the data set Massive Atomic Diversity"}, "values": {"r²SCAN_gap_without_the_coupling_eV": 2.07, "r²SCAN_gap_with_the_coupling_eV": 2.07, "valence_top_at": "Γ", "conduction_bottom_at": "zone-boundary point k = (0, 1, 0.5)", "valence_spin_splitting_meV": 0, "valence_spin_splitting_coefficient_α_eV_Å": 0, "conduction_spin_splitting_meV": 0, "conduction_spin_splitting_coefficient_α_eV_Å": 0}, "ground_state": {"method": "r²SCAN+rVV10", "program": "dft", "energy_above_hull_meV_per_atom": 233, "magnetic_order": "none"}, "notes_on_the_results": {"notes": ["Without the coupling, neither edge is a threefold level that lies clear of the other bands, so no split-off energy is given."]}, "run_times": {"this_property": ["r²SCAN single point (36 atoms, 36 k-points): 12 s on 4 vCPUs (AMD EPYC).", "r²SCAN single point (36 atoms, 135 k-points): 11 s on 16 vCPUs (AMD EPYC).", "r²SCAN single point with band energies, 2 runs (36 atoms, 36 k-points): 9 s (bands at 37 k-points) and 12 s (bands at 68 k-points) on 16 vCPUs (AMD EPYC).", "r²SCAN+SOC single point with band energies (36 atoms, 36 k-points, with a search for the band edges over many further k-points): 19 s on 16 vCPUs (AMD EPYC).", "Together these used 14 vCPU-minutes."]}}